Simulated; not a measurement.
{"formula": "SrPtZn2", "space_group": "Pnma", "property": "orbital make-up of the electronic states", "method": {"name": "r²SCAN, with Löwdin's projections of the states", "program": "our DFT code", "known_error": "In our tests on 61 crystals, our DFT code and VASP agreed within 0.05 eV on a centre and 1 point on a share nine times in ten, but another choice of orbitals often changes a share by 10 to 60% of itself, and typically moves a centre by 0.1 eV, or by 0.3 for an early metal's d and 0.7 for a metal's p."}, "notes": ["Our DFT code projects the states on free atoms' orbitals, made orthogonal by Löwdin's method, and our own script averages over energy, so counts and shares are approximate.", "A shell's centre is the mean energy of the middle 80% of its filled states, over all its element's atoms, and its marks are the means around their 10% and 90% points. Its count includes its share of the bonds, so a formally empty shell has one too.", "In our tests against measurement (in arXiv:1505.05245 and arXiv:2007.11150), r²SCAN put the d states of Zn and Cd 1.6 to 3.2 eV too high.", "Energies are from the Fermi level, and states are counted down to −12 eV, or −17 for Zn 3d. A shell may have gaps between its marks, so its centre is a mean and needn't be a level. Weight in a distant band can pull a mark far out, and the centre too.", "Densities of states are of both spins, and are converged to about 5%, except beside narrow peaks and in dips. Those at the Fermi level are averaged over about 0.1 eV, so beside a steep edge they take in its tail.", "The empty d shell of Sr is projected on for the shares, and not for the counts.", "The d shell of Sr is wide enough to take in part of the neighbours' states, so its weight at the Fermi level can be too high.", "These states are calculated without spin–orbit coupling, which would split Pt 5d."], "caution": "Some of these results are doubtful; see the notes after them.", "structure": {"cell": {"a": 7.814, "b": 6.915, "c": 6.044}, "sites": [["Sr", "4c", 0.0395, 0.25, 0.1093], ["Pt", "4c", 0.3577, 0.25, 0.8402], ["Zn", "8d", 0.1487, 0.0604, 0.5827]], "relaxed_in": "r²SCAN", "starting_structure": "a guess, made by putting other elements into another crystal's structure, and relaxing or resizing it with learned potentials"}, "values": {"filled_shells": {"Pt 5d": {"electrons_per_atom": 9.4, "centre_eV": -3.34, "lower_mark_eV": -5.0, "upper_mark_eV": -2.3}, "Zn 3d": {"electrons_per_atom": 10.0, "centre_eV": -7.41, "lower_mark_eV": -7.8, "upper_mark_eV": -7.0}}, "states_at_the_fermi_level_per_eV_per_atom": 0.35, "mean_states_per_eV_per_atom_in_ranges_from_the_fermi_level": {"−1.5 to 0 eV": 0.33, "−0.3 to 0 eV": 0.39, "0 to 0.3 eV": 0.35, "0 to 1.5 eV": 0.39}, "shares_at_the_fermi_level_percent": {"Sr 4d": 33, "Pt 5d": 9, "Zn 3d": 1, "the rest": 57}, "states_at_the_fermi_level_per_eV_per_atom_of_its_element": {"Sr 4d": 0.46, "Pt 5d": 0.13, "Zn 3d": 0.007}}, "ground_state": {"method": "r²SCAN", "program": "our DFT code", "energy_above_hull_meV_per_atom": 0, "magnetic_order": "none"}, "notes_on_the_results": {"notes": ["Within 1.5 eV of the Fermi level the density of states, per eV and atom and averaged over about 0.1 eV, is highest (0.53) at the upper end of that range. Within 1.5 eV of the Fermi level it is lowest (0.25) at the lower end of that range.", "The rest of the states lies in shells that aren't named, such as most elements' outer s, or in no orbital, as between the atoms. At the Fermi level it is so large that the named shells are a poor description. Most metals' empty p shells aren't projected on, so their neighbours' counts and shares take in part of that weight.", "The remaining notes are on the crystal's structure and ground state.", "Learned potentials relaxed some other structures of this formula and put them higher, and DFT didn't calculate them, so one may still be lower."]}, "run_times": {"this_property": ["Our DFT code, r²SCAN single point with density of states, 2 runs (16 atoms, 150 k-points, 990-point k-mesh for the density of states): 56 to 58 s each on 16 vCPUs (AMD EPYC).", "Of these, the runs added for the analysis of the shells (methods run: r²SCAN) used 15 vCPU-minutes.", "Of these, the runs added for the analysis of the Fermi level (methods run: r²SCAN) used 15 vCPU-minutes.", "A calculation may also rest on runs that weren't added for it."]}}